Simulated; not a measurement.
{"formula": "GaCl3", "space_group": "C2/m", "property": "relaxed structure and ground state", "method": {"name": "PBEsol", "program": "VASP 6.6.1", "in_general": "The crystal is relaxed with density functional theory in VASP, a plane-wave PAW code, using PBEsol, a GGA functional, with spin. DFT starts from a learned potential's guess (PET-MAD or PET-OMat) where that lies near the starting structure, and from the starting structure too where the guess goes far. A few collinear magnetic orders are tried wherever a moment survives, and the relaxation keeps the starting symmetry unless such an order lowers it. All this is at 0 K, for perfectly ordered crystals, without zero-point energy, spin–orbit coupling, a Hubbard U or long-range dispersion forces. VASP gives the energies, forces and stresses, and our own optimiser moves the atoms and the cell, with the stress corrected for the finite cutoff."}, "values": {"volume_Å3_per_atom": 31.72, "density_g_per_cm3": 2.3, "formation_energy_eV_per_atom": -1.142, "band_gap_eV": 4.12, "least_direct_gap_eV": 4.14, "magnetic_order": "none"}, "structure": {"cell": {"a": 12.641, "b": 6.976, "c": 7.276, "beta": 127.72}, "sites": [["Ga", "4i", 0.1572, 0, 0.2271], ["Cl", "4g", 0, 0.2345, 0], ["Cl", "4i", 0.2007, 0, 0.5597], ["Cl", "4i", 0.3084, 0, 0.1856]], "relaxed_in": "PBEsol", "starting_structure": "a measured one from the Crystallography Open Database", "before_relaxation": {"space_group": "C2/m", "cell": {"a": 11.948, "b": 6.855, "c": 7.05, "beta": 125.69}, "sites": [["Ga", "4i", 0.1587, 0, 0.23], ["Cl", "4g", 0, 0.2369, 0], ["Cl", "4i", 0.1924, 0, 0.5591], ["Cl", "4i", 0.3213, 0, 0.1953]]}}, "measured": ["Measured at an unlisted temperature: a = 11.948 Å, b = 6.855 Å, c = 7.050 Å and β = 125.69° (Zeitschrift für Kristallographie 219, 88, 2004; COD 8103997). The relaxed volume is 8.2% larger. In the measured cell, the relaxed fractional coordinates put every atom within 0.13 Å of its measured place."], "notes_on_the_results": {"notes": ["Relaxed GaCl₃: space group C2/m, 8 atoms in the primitive cell, 31.72 Å³ per atom, 2.30 g/cm³", "Neighbours: Ga has 4 Cl (1 at 2.11, 1 at 2.13 and 2 at 2.31 Å) [GaCl₄ tetrahedron, angles 90 to 122°]. Cl1 has 2 Ga at 2.31 Å (90° apart). Cl2 has 1 Ga at 2.13 Å. Cl3 has 1 Ga at 2.11 Å. The shortest Ga–Ga distance is 3.26 Å.", "The strongest bonds, judged by their lengths, form separate Ga₂Cl₆ groups, and the shortest contact between those is Cl–Cl at 3.63 Å.", "Formation energy: −1.142 eV per atom, from α-Ga (space group Cmce) and Cl₂ molecules.", "Magnetism: no moments survive from a start with parallel spins.", "Band gap (PBEsol): 4.12 eV, indirect, from a point near k = (0.03, 0, −0.25) to Γ. At their nearest, the two edges' k-points lie 0.26 Å⁻¹ apart. The least direct gap is 4.14 eV, at Γ. Here k is in the reciprocal axes of the conventional cell."]}, "run_times": {"this_calculation": ["VASP, PBEsol single point (8 atoms, 3×3×3 k-mesh, spin-polarised, light settings): 34 s on 16 vCPUs (Intel Xeon).", "The learned potential PET-OMat, finite-difference Hessian to precondition DFT's relaxation, 2 runs (8 atoms): 12 s each on 4 vCPUs (AMD EPYC).", "VASP, PBEsol relaxation, 2 runs (8 atoms): 95 s (3×3×3 k-mesh, 5 steps) and 2.7 min (72 k-points, 3 steps) on 16 vCPUs (AMD EPYC).", "VASP, PBEsol single point with band energies (8 atoms, 48 k-points, bands at 102 k-points): 75 s on 16 vCPUs (AMD EPYC).", "Together these used 99 vCPU-minutes."]}}